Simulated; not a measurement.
{"material": "amorphous SiO₂/largely crystalline HfO₂ with an oxide layer of 50% B and 50% Dy", "family": "dipole layers between amorphous silica and largely crystalline hafnia", "design": {"dopant": "B", "codopant": "Dy", "share": 50}, "added_cations_1e14_per_cm2": {"B": 3.63, "Dy": 3.63}, "method": "Learned potentials made this structure. NEP89 quenched the two films, and PET-MAD relaxed them, and then, with every mass set to 25 u, melted the middle of the stack at 5000 K, held it at 3200 K for 4.5 ps, cooled it to 1400 K in 9 ps and then to 100 K, and relaxed it. r²SCAN in our DFT code at 500 eV (PAW, Γ point, dipole correction) then relaxed it for up to 12 steps, towards 0.12 eV/Å. Atoms tagged 0 stayed where the potentials put them, and those tagged 2 moved as one body. The undoped stacks' and crystalline oxides' values were calculated beforehand in our DFT code, with the same PAW files. A threshold shift is the vacuum step of a blank, which is the same stack with a layer of HfO₂, less this stack's. The learned potential is poor for open 4f shells, so it melted Y in place of Dy, and only the DFT relaxation tells the two apart. There Dy is trivalent, with its 4f electrons held in the core, so their levels are left out of the gap.", "check_against_measurements": "This method missed its check: for six elements, differences between mean shifts were 0.32 V off, where 0.25 was allowed and predicting no change gives 0.44. That supports a large change's direction, and not its size. The other quantities are unchecked. No measured shift was compared for B. Measured with Dy alone, in other stacks: about −0.25 V from a 1 nm cap, of which an unknown share reached the interface (Van Elshocht et al., Journal of Vacuum Science and Technology B 27, 209, 2009).", "limits": "There is no silicon channel, gate metal or fixed charge, and the layer was put at the interface by hand. The potentials have no explicit long-range electrostatics. PET-MAD's energies favour large dipoles more than r²SCAN's do, so it probably exaggerates differences between layers. The slab's free faces can set its gap. The melt's height is fixed by an assumed volume for each oxide, which the added thickness mostly repeats.", "note": "This is one small glass. Its step scatters from glass to glass by 0.6 to 1.2 V, depending on the layer, so only the mean of many is a prediction. A state's shares are as our DFT code divides it among the atoms, and another division would give other shares.", "caution": "Some of these results are doubtful; see the notes after them.", "zero_of_the_shifts": "The blank only adds HfO₂ to HfO₂, which should shift nothing, yet its vacuum step lies 0.26 ± 0.05 V from that of the stack with no layer, for an unknown cause. So the zero of these shifts is unsure by about that much, and those from the blank were mostly more negative than the measured ones.", "threshold_shift_of_all_cells_V": {"mean": -0.361, "standard_error": 0.077, "cells": 128, "mean_from_the_stack_with_no_layer": -0.097}, "r2SCAN": {"vacuum_step_hafnia_less_silica_eV": -0.53, "slab_gap_eV": 4.416, "highest_filled_state_shares": {"O": 0.94, "Si": 0.0, "Hf": 0.03, "B": 0.02, "Dy": 0.01}, "lowest_empty_state_shares": {"O": 0.42, "Si": 0.01, "Hf": 0.52, "B": 0.0, "Dy": 0.05}, "threshold_shift_V": -1.166, "largest_force_left_eV_per_angstrom": 0.089, "dopants": {"B": {"effective_coordination_number": 2.95, "oxygen_bond_angstrom": 1.368, "share_of_its_oxygens_on_Si": 0.27, "share_of_its_oxygens_on_Hf": 0.45}, "Dy": {"effective_coordination_number": 4.78, "oxygen_bond_angstrom": 2.213, "share_of_its_oxygens_on_Si": 0.37, "share_of_its_oxygens_on_Hf": 0.53}}, "Si_O_Si_bridges": 42, "oxygens_on_one_Si": 12, "O_O_bonds": 0}, "structure_from_the_learned_potentials": {"cell_angstrom": [10.5, 10.5, 29.0], "elements": "O O O O O Si Si O O O O O O O Si O O Si O O O Si Si Si Si O O Si O O O Si O Si O O O O O O O Si O O O Si O Si O O Si Si O O Si O Si O O Si Si O O O Si O Si O O Si O Si O O O O Hf Hf O Hf Hf O O O O O O O O Hf O O Hf Hf O Hf O Hf Hf O O O Hf O Hf Hf O Hf O Hf O O O O Hf O Hf Hf O Hf O Hf O Hf O O O O O O O O O O O O O O O Hf Hf Hf O O O O O O O O B O Dy O Dy B O O Dy Dy B B O O", "tags": "00010000110000011110000101110100111110010010011010111110110100111001111021121221221111122221212221111121122211212212122211121112221211222121211211111111111111111111", "positions_angstrom": [[8.595, 2.858, 5.291], [7.49, 2.323, 7.602], [4.572, 2.184, 7.886], [2.978, 6.802, 12.257], [8.938, 7.068, 8.543], [7.246, 3.088, 6.192], [4.482, 1.883, 6.297], [7.182, 4.684, 6.475], [8.65, 5.864, 10.558], [4.812, 10.422, 9.536], [0.291, 10.341, 7.956], [3.583, 8.041, 5.84], [9.866, 8.601, 6.25], [5.073, 6.066, 6.404], [10.054, 2.414, 5.894], [0.001, 4.688, 11.735], [7.844, 2.895, 19.967], [4.754, 1.556, 9.388], [3.487, 2.109, 10.195], [5.875, 2.416, 5.613], [7.478, 7.368, 6.441], [3.532, 6.531, 6.444], [8.811, 2.454, 8.524], [2.267, 9.998, 12.232], [6.568, 6.095, 6.978], [9.199, 3.405, 9.823], [2.551, 9.636, 10.677], [2.524, 2.436, 11.419], [2.935, 6.519, 7.964], [3.392, 5.201, 10.053], [10.207, 0.818, 5.556], [3.209, 9.513, 6.427], [1.116, 2.594, 10.664], [10.016, 8.885, 11.823], [8.75, 9.178, 12.747], [2.568, 1.124, 12.441], [8.874, 1.085, 9.383], [2.65, 5.409, 5.63], [6.499, 6.269, 8.599], [6.007, 2.09, 10.285], [4.184, 0.282, 6.052], [2.167, 3.931, 6.171], [0.895, 5.787, 9.568], [8.343, 9.506, 8.068], [10.048, 2.59, 7.504], [7.71, 6.805, 9.621], [8.76, 6.91, 15.649], [9.527, 10.202, 8.966], [5.337, 3.001, 12.815], [0.786, 3.398, 5.467], [3.932, 6.41, 11.01], [9.189, 8.047, 16.711], [9.939, 9.453, 10.311], [4.251, 7.788, 10.147], [10.277, 5.982, 10.782], [2.064, 4.099, 7.805], [3.687, 9.232, 9.564], [9.559, 9.442, 16.061], [1.741, 9.798, 5.832], [10.198, 3.228, 11.123], [8.673, 8.107, 7.274], [3.147, 9.31, 8.029], [0.023, 7.352, 11.632], [3.167, 9.315, 13.385], [6.171, 1.923, 11.902], [3.262, 2.797, 5.766], [2.335, 5.307, 8.876], [5.086, 5.485, 11.758], [5.742, 0.472, 12.481], [4.428, 4.354, 12.766], [7.092, 7.946, 10.541], [0.245, 10.005, 6.366], [3.99, 2.732, 23.642], [5.246, 4.602, 18.101], [5.423, 7.896, 13.827], [1.549, 2.731, 23.702], [3.799, 4.534, 19.549], [2.698, 4.481, 23.277], [9.198, 7.98, 21.688], [6.486, 2.816, 18.474], [0.11, 6.23, 22.178], [9.239, 9.736, 23.638], [5.904, 0.435, 15.754], [8.03, 4.251, 17.842], [7.881, 1.559, 17.678], [10.498, 7.531, 17.647], [6.606, 6.019, 16.24], [9.238, 2.735, 23.641], [6.797, 2.733, 23.695], [2.697, 0.98, 23.276], [6.478, 0.983, 21.877], [10.47, 6.174, 20.096], [7.944, 4.482, 23.269], [9.163, 4.502, 19.509], [1.549, 9.729, 23.701], [0.112, 2.732, 22.172], [9.201, 0.989, 21.684], [3.62, 7.335, 14.074], [3.693, 0.875, 19.537], [5.125, 9.83, 20.114], [1.924, 0.438, 15.419], [9.938, 2.305, 12.478], [2.697, 7.979, 23.278], [5.137, 1.128, 18.01], [9.392, 7.761, 19.569], [5.36, 6.233, 22.168], [6.474, 4.483, 21.878], [7.945, 7.982, 23.27], [7.94, 6.225, 19.643], [8.334, 2.968, 16.16], [3.95, 0.983, 21.69], [8.075, 8.083, 17.934], [6.798, 6.233, 23.694], [3.991, 9.735, 23.648], [6.447, 6.452, 18.237], [3.949, 7.987, 21.691], [3.992, 8.172, 19.582], [7.947, 0.983, 23.268], [1.226, 0.982, 21.886], [0.113, 9.73, 22.171], [5.152, 7.872, 18.027], [1.22, 2.941, 17.986], [2.622, 2.834, 19.557], [5.36, 2.732, 22.169], [2.297, 1.152, 17.71], [0.246, 4.738, 17.911], [10.463, 2.738, 19.663], [1.224, 4.483, 21.891], [1.551, 6.23, 23.709], [3.993, 6.233, 23.645], [8.272, 4.675, 15.125], [6.798, 9.733, 23.696], [2.594, 6.831, 15.802], [2.731, 6.412, 19.066], [9.195, 4.489, 21.686], [3.947, 4.487, 21.688], [9.239, 6.232, 23.65], [5.134, 6.214, 20.066], [1.226, 7.977, 21.889], [4.573, 4.134, 16.052], [5.359, 9.734, 22.172], [1.623, 6.197, 17.449], [5.094, 2.797, 20.026], [6.476, 7.984, 21.879], [3.838, 10.297, 16.506], [4.309, 5.127, 14.21], [6.267, 3.12, 16.298], [0.702, 9.755, 12.616], [10.021, 9.631, 19.958], [2.984, 3.717, 12.303], [7.849, 5.848, 15.654], [2.767, 4.331, 17.36], [4.253, 0.758, 14.343], [2.7, 9.662, 19.396], [10.346, 0.492, 14.965], [8.703, 2.167, 13.054], [8.603, 1.844, 14.374], [3.768, 2.584, 15.341], [6.66, 8.886, 12.385], [9.04, 1.052, 19.447], [5.098, 0.435, 16.797], [2.611, 0.466, 16.578], [7.696, 2.284, 12.172], [10.316, 2.208, 16.592]]}, "structure_after_r2SCAN": {"cell_angstrom": [10.5, 10.5, 29.0], "elements": "O O O O O Si Si O O O O O O O Si O O Si O O O Si Si Si Si O O Si O O O Si O Si O O O O O O O Si O O O Si O Si O O Si Si O O Si O Si O O Si Si O O O Si O Si O O Si O Si O O O O Hf Hf O Hf Hf O O O O O O O O Hf O O Hf Hf O Hf O Hf Hf O O O Hf O Hf Hf O Hf O Hf O O O O Hf O Hf Hf O Hf O Hf O Hf O O O O O O O O O O O O O O O Hf Hf Hf O O O O O O O O B O Dy O Dy B O O Dy Dy B B O O", "tags": "00010000110000011110000101110100111110010010011010111110110100111001111021121221221111122221212221111121122211212212122211121112221211222121211211111111111111111111", "positions_angstrom": [[8.595, 2.858, 5.291], [7.49, 2.323, 7.602], [4.572, 2.184, 7.886], [3.13, 6.778, 12.137], [8.938, 7.068, 8.543], [7.246, 3.088, 6.192], [4.482, 1.883, 6.297], [7.182, 4.684, 6.475], [8.662, 5.827, 10.543], [4.949, 10.381, 9.425], [0.291, 10.341, 7.956], [3.583, 8.041, 5.84], [9.866, 8.601, 6.25], [5.073, 6.066, 6.404], [10.054, 2.414, 5.894], [0.019, 4.638, 11.724], [8.185, 2.791, 19.587], [4.867, 1.513, 9.335], [3.642, 2.017, 10.214], [5.875, 2.416, 5.613], [7.478, 7.368, 6.441], [3.532, 6.531, 6.444], [8.811, 2.454, 8.524], [2.412, 9.98, 12.13], [6.568, 6.095, 6.978], [9.265, 3.418, 9.774], [2.663, 9.635, 10.581], [2.621, 2.433, 11.345], [2.935, 6.519, 7.964], [3.451, 5.17, 9.983], [10.207, 0.818, 5.556], [3.209, 9.513, 6.427], [1.269, 2.689, 10.514], [10.129, 8.862, 11.785], [8.923, 9.248, 12.745], [2.587, 1.118, 12.358], [8.877, 1.085, 9.388], [2.65, 5.409, 5.63], [6.499, 6.269, 8.599], [6.158, 2.09, 10.135], [4.184, 0.282, 6.052], [2.167, 3.931, 6.171], [0.907, 5.769, 9.574], [8.343, 9.506, 8.068], [10.048, 2.59, 7.504], [7.723, 6.79, 9.626], [9.025, 6.831, 15.247], [9.527, 10.202, 8.966], [5.46, 2.983, 12.643], [0.786, 3.398, 5.467], [4.063, 6.391, 10.882], [9.438, 7.945, 16.336], [10.001, 9.44, 10.282], [4.366, 7.764, 10.021], [10.284, 5.942, 10.784], [2.064, 4.099, 7.805], [3.803, 9.215, 9.499], [9.799, 9.363, 15.742], [1.741, 9.798, 5.832], [10.317, 3.205, 11.014], [8.673, 8.107, 7.274], [3.147, 9.31, 8.029], [0.051, 7.312, 11.612], [3.416, 9.304, 13.182], [6.332, 1.931, 11.747], [3.262, 2.797, 5.766], [2.335, 5.307, 8.876], [5.234, 5.445, 11.565], [5.908, 0.475, 12.303], [4.565, 4.342, 12.592], [7.164, 7.952, 10.554], [0.245, 10.005, 6.366], [4.329, 2.652, 23.245], [5.561, 4.501, 17.758], [5.624, 7.823, 13.748], [1.887, 2.651, 23.306], [4.109, 4.461, 19.192], [3.036, 4.4, 22.88], [9.537, 7.9, 21.291], [6.791, 2.699, 18.13], [0.448, 6.15, 21.781], [9.577, 9.655, 23.242], [6.142, 0.291, 15.405], [8.297, 4.183, 17.495], [8.172, 1.452, 17.318], [10.74, 7.438, 17.268], [6.907, 5.88, 15.857], [9.577, 2.655, 23.244], [7.135, 2.652, 23.299], [3.035, 0.9, 22.879], [6.816, 0.903, 21.481], [10.805, 6.119, 19.673], [8.282, 4.402, 22.873], [9.473, 4.423, 19.132], [1.887, 9.649, 23.304], [0.45, 2.652, 21.776], [9.539, 0.908, 21.288], [3.812, 7.322, 13.942], [3.991, 0.763, 19.184], [5.454, 9.734, 19.707], [2.166, 0.327, 15.145], [10.098, 2.139, 12.256], [3.036, 7.899, 22.882], [5.421, 1.022, 17.656], [9.679, 7.686, 19.19], [5.698, 6.153, 21.771], [6.812, 4.403, 21.482], [8.283, 7.901, 22.874], [8.258, 6.129, 19.288], [8.641, 2.899, 15.852], [4.289, 0.903, 21.294], [8.327, 7.97, 17.556], [7.136, 6.153, 23.297], [4.329, 9.655, 23.251], [6.771, 6.349, 17.863], [4.287, 7.906, 21.294], [4.328, 8.073, 19.193], [8.286, 0.903, 22.871], [1.564, 0.901, 21.49], [0.451, 9.65, 21.775], [5.446, 7.738, 17.604], [1.561, 2.869, 17.626], [2.953, 2.758, 19.186], [5.698, 2.652, 21.772], [2.546, 1.021, 17.426], [0.508, 4.624, 17.536], [10.812, 2.667, 19.297], [1.562, 4.403, 21.494], [1.889, 6.15, 23.312], [4.332, 6.153, 23.248], [8.604, 4.568, 14.746], [7.137, 9.653, 23.299], [2.797, 6.838, 15.618], [3.037, 6.33, 18.794], [9.534, 4.408, 21.289], [4.285, 4.406, 21.292], [9.577, 6.152, 23.253], [5.485, 6.141, 19.672], [1.564, 7.896, 21.493], [4.884, 4.07, 15.775], [5.698, 9.653, 21.776], [1.866, 6.126, 17.223], [5.413, 2.704, 19.657], [6.814, 7.903, 21.482], [4.088, 10.174, 16.204], [4.498, 5.127, 14.018], [6.559, 3.013, 15.944], [0.875, 9.664, 12.549], [10.346, 9.543, 19.56], [3.096, 3.712, 12.213], [8.145, 5.736, 15.263], [3.059, 4.309, 17.065], [4.429, 0.747, 14.121], [3.018, 9.546, 19.026], [10.588, 0.395, 14.643], [8.865, 2.057, 12.853], [8.784, 1.686, 14.145], [3.966, 2.545, 15.142], [6.837, 8.921, 12.416], [9.429, 0.98, 19.031], [5.37, 0.296, 16.476], [2.85, 0.324, 16.304], [7.841, 2.337, 12.031], [10.611, 2.11, 16.262]]}, "notes_on_the_results": {"known_limit": "Where our DFT code holds a lanthanide's 4f shell in the core, it uses pslibrary's PAW files with an added f projector. That projector was set by agreement with VASP, so a repeat in VASP isn't wholly independent. "}, "run_times": ["melt and quench of 2 cells with the learned potential PET-MAD, 64 runs (164 atoms): 2,063 to 5,415 s each on 4 vCPUs (AMD EPYC, Intel Xeon).", "r²SCAN relaxation in our DFT code, 128 runs (164 atoms): 121 to 945 s each on 16 vCPUs (AMD EPYC, Intel Xeon).", "HSE06 single point in our DFT code, 4 runs (164 atoms): 488 to 1,310 s each on 16 vCPUs (AMD EPYC, Intel Xeon)."]}